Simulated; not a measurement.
{"formula": "HgGa2Po4", "space_group": "I-4", "property": "effective masses", "method": {"name": "r²SCAN+rVV10 without spin–orbit coupling or phonons, as the bare bands' conductivity masses, averaged over each edge's carriers at 300 K", "program": "The DFT code and BoltzTraP2 26.3.1", "known_error": "In our tests on two lead chalcogenides, of whose gaps spin–orbit coupling takes much, masses without it were about four times the measured ones or more."}, "notes": ["A carrier's mass is the harmonic mean over directions.", "The distance to the next band is the least at one k-point, among the states within 0.1 eV of the edge.", "Spin–orbit coupling splits a degenerate valence top, and can make the holes' density-of-states mass lighter.", "The remaining notes are on the crystal's structure and ground state.", "Nearly all the compounds of Po from which the hull is built are copies of like elements' compounds, so a missing competing phase is likelier than usual.", "Without spin–orbit coupling, the gap in r²SCAN+rVV10 of a compound of Pb, Bi or Po can be far wider than the real one, as it is in PbTe and Bi₂Te₃.", "With spin–orbit coupling a gap in r²SCAN+rVV10 is usually too narrow, so it needn't be nearer the real one than the gap without."], "caution": "Some of these results are doubtful; see the notes after them.", "values": {"electron_mass_mₑ": 0.026, "electron_masses_by_direction_mₑ": {"in the ab plane": 0.02, "along c": 0.084}, "electron_density_of_states_mass_mₑ": 0.025, "effective_density_of_conduction_states_at_300_K_per_cm3": 1e+17, "conduction_bottom_at": "Γ", "distance_to_the_next_conduction_band_eV": 1.13, "hole_mass_mₑ": 0.36, "hole_masses_by_direction_mₑ": {"in the ab plane": 0.34, "along c": 0.42}, "hole_density_of_states_mass_mₑ": 0.75, "effective_density_of_valence_states_at_300_K_per_cm3": 1.6e+19, "valence_top_at": "Γ", "distance_to_the_next_valence_band_eV": 0.0}, "structure": {"cell": {"a": 6.308, "c": 12.156}, "sites": [["Hg", "2a", 0, 0, 0], ["Ga", "2b", 0, 0, 0.5], ["Ga", "2c", 0, 0.5, 0.25], ["Po", "8g", 0.2177, 0.2559, 0.6412]], "relaxed_in": "r²SCAN+rVV10", "starting_structure": "a guess, made by putting other elements into another crystal's structure, with its cell estimated from like compounds, by learned potentials and a fit to DFT's volumes"}, "ground_state": {"method": "r²SCAN+rVV10", "program": "dft", "energy_above_hull_meV_per_atom": 0, "magnetic_order": "none"}, "notes_on_the_results": {"notes": ["Spin–orbit coupling, which is left out, takes much of HSE06's gap, so the real masses may be far from these, and even several times lighter.", "Two bands meet at the valence top, to within 5 meV.", "With spin–orbit coupling HSE06 leaves little or no gap, so the real crystal may be a semimetal without these band edges."]}, "run_times": {"this_property": ["r²SCAN+rVV10 single point with band energies (7 atoms, 5×5×5 k-mesh, bands at 39 k-points): 76 s on 4 vCPUs (Intel Xeon).", "r²SCAN+rVV10 single point with band energies, 5 runs (7 atoms, 5×5×5 k-mesh): from 18 s (bands at 177 k-points) to 84 s (bands at 320 k-points) on 16 vCPUs, summing to 3.8 min.", "BoltzTraP2, band interpolation and Boltzmann transport (7 atoms, 4 bands, 711 irreducible k-points): 21 s on 4 vCPUs (Intel Xeon).", "Together these used 66 vCPU-minutes."]}}